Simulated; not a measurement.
{"formula": "TlMnIBr2", "space_group": "P2_1/m", "property": "effective masses", "method": {"name": "r²SCAN+U+rVV10 without spin–orbit coupling or phonons, as the bare bands' conductivity masses, averaged over each edge's carriers at 300 K", "program": "The DFT code and BoltzTraP2 26.3.1", "known_error": "We have no test on magnets, whose masses depend strongly on the functional and the U."}, "notes": ["A carrier's mass is the harmonic mean over directions.", "The distance to the next band is the least at one k-point, among the states within 0.1 eV of the edge.", "Spin–orbit coupling on its heavy atoms can change the masses markedly.", "The moments are held in their order, which a real crystal may have lost at 300 K. Another order, even of nearly the same energy, can halve or double a heavy mass.", "These masses can depend strongly on the U, and with the same U two codes differed by a quarter in one of our tests. Real carriers in such a crystal may hop as small polarons, which are left out.", "The remaining notes are on the crystal's structure and ground state.", "In our tests on five chlorides and bromides, the gap in r²SCAN with a U was up to 1.5 eV too narrow.", "With spin–orbit coupling a gap in r²SCAN+U+rVV10 is usually too narrow, so it needn't be nearer the real one than the gap without.", "r²SCAN+U+rVV10 can choose the wrong magnetic order, or give one to a crystal that really has none."], "caution": "The crystal's structure or ground state is in some doubt; see the notes after the results.", "structure": {"cell": {"a": 8.03, "b": 5.661, "c": 7.437, "beta": 82.37}, "sites": [["Tl", "2e", 0.1045, 0.25, 0.3045], ["Mn", "2e", 0.461, 0.25, 0.8171], ["I", "2e", 0.126, 0.25, 0.8109], ["Br", "2e", 0.5263, 0.25, 0.1461], ["Br", "2e", 0.7072, 0.25, 0.5786]], "relaxed_in": "r²SCAN+U+rVV10 (U = 1.7 eV on Mn)", "starting_structure": "a calculated one from the Alexandria database"}, "values": {"electron_mass_mₑ": 0.65, "electron_masses_by_direction_mₑ": {"at 2° from c": 0.26, "along b": 1.7, "at 2° from the normal to the bc plane": 6.5}, "electron_density_of_states_mass_mₑ": 1.2, "effective_density_of_conduction_states_at_300_K_per_cm3": 3.4e+19, "distance_to_the_next_conduction_band_of_its_spin_eV": 0.36, "hole_mass_mₑ": 1.3, "hole_masses_by_direction_mₑ": {"at 2° from c": 0.56, "along b": 2.4, "at 2° from the normal to the bc plane": 13}, "hole_density_of_states_mass_mₑ": 2.5, "effective_density_of_valence_states_at_300_K_per_cm3": 9.6e+19, "distance_to_the_next_valence_band_of_its_spin_eV": 0.02}, "ground_state": {"method": "r²SCAN+U+rVV10", "program": "dft", "energy_above_hull_meV_per_atom": 70, "magnetic_order": "antiferromagnetic"}, "notes_on_the_results": {"notes": ["The magnetic cell is twice as large as the crystal's primitive cell. That folds the bands, so the next band can be the same one, brought from another wavevector.", "The remaining notes are on the crystal's structure and ground state.", "The crystal's relaxation moved far from the starting structure.", "In rougher runs, whose k-points may differ, another magnetic order lies only 0.2 meV per Mn above the one that is given, and has a gap in r²SCAN+U+rVV10 that is about 0.4 eV wider."]}, "run_times": {"this_property": ["r²SCAN+U+rVV10 single point with band energies, 6 runs (20 atoms, 60 k-points, spin-polarised): from 32 s (bands at 46 k-points) to 3.4 min (bands at 275 k-points) on 16 vCPUs, summing to 13 min.", "BoltzTraP2, band interpolation and Boltzmann transport (20 atoms, 18 bands, 736 irreducible k-points): 27 s on 4 vCPUs (AMD EPYC).", "Together these used 3.4 vCPU-hours."]}}